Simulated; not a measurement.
{"formula": "C5H6MnN8", "space_group": "Fdd2", "property": "effective masses", "method": {"name": "r²SCAN+rVV10 without spin–orbit coupling or phonons, as the bare bands' conductivity masses, averaged over each edge's carriers at 300 K", "program": "The DFT code and BoltzTraP2 26.3.1"}, "notes": ["A carrier's mass is the harmonic mean over directions.", "The distance to the next band is the least at one k-point, among the states within 0.1 eV of the edge.", "The moments are held in their order, which a real crystal may have lost at 300 K. Another order, even of nearly the same energy, can halve or double a heavy mass.", "Values are capped at 50 mₑ. A heavier mass is only rough, and the interpolation's noise can make it far too light.", "Coordinates of k are in the reciprocal axes of the conventional cell.", "The remaining notes are on the crystal's structure and ground state.", "r²SCAN makes azides too stable beside N₂. So an azide can seem stable though the real one would release energy by giving off N₂.", "Without a U, the gap in r²SCAN+rVV10 of a compound with moments on an open d shell can be several times too narrow.", "r²SCAN+rVV10 can choose the wrong magnetic order, or give one to a crystal that really has none."], "caution": "Some of these results are doubtful; see the notes after them.", "values": {"electron_mass_mₑ": 8.7, "electron_masses_by_direction_mₑ": {"along c": 2.9, "along a": "over 50", "along b": "over 50"}, "electron_density_of_states_mass_mₑ": 8.5, "effective_density_of_conduction_states_at_300_K_per_cm3": 6.3e+20, "conduction_bottom_at": "zone-boundary point k = (0.5, 0.5, 0.5)", "distance_to_the_next_conduction_band_of_its_spin_eV": 0.03, "hole_mass_mₑ": 43, "hole_masses_by_direction_mₑ": {"along a": 19, "along c": "over 50", "along b": "over 50"}, "hole_density_of_states_mass_mₑ": 11, "effective_density_of_valence_states_at_300_K_per_cm3": 9.1e+20, "valence_top_at": "zone-boundary point k = (1, 1, 0)", "distance_to_the_next_valence_band_of_its_spin_eV": 0.07}, "structure": {"cell": {"a": 15.709, "b": 29.677, "c": 7.323}, "sites": [["Mn", "16b", 0.0201, 0.0565, -0.0001], ["C", "16b", 0.0555, 0.4343, 0.103], ["C", "16b", 0.061, 0.4321, 0.9127], ["C", "16b", 0.0814, 0.0502, 0.4002], ["C", "16b", 0.0861, 0.0492, 0.5887], ["C", "16b", 0.1056, 0.1726, 0.5748], ["N", "16b", 0.0089, 0.0598, 0.3121], ["N", "16b", 0.0168, 0.0568, 0.6903], ["N", "16b", 0.0206, 0.2298, 0.1733], ["N", "16b", 0.0382, 0.3784, 0.4784], ["N", "16b", 0.0712, 0.357, 0.364], ["N", "16b", 0.0855, 0.4904, 0.4999], ["N", "16b", 0.0911, 0.2348, 0.2106], ["N", "16b", 0.1037, 0.3351, 0.2501], ["H", "16b", 0.0685, 0.1499, 0.6609], ["H", "16b", 0.0688, 0.2037, 0.5615], ["H", "16b", 0.1121, 0.4287, 0.185], ["H", "16b", 0.1044, 0.2922, 0.9082], ["H", "16b", 0.1138, 0.1577, 0.44], ["H", "16b", 0.1129, 0.2928, 0.5689]], "relaxed_in": "r²SCAN+rVV10", "starting_structure": "a measured one from the Crystallography Open Database"}, "ground_state": {"method": "r²SCAN+rVV10", "program": "dft", "energy_above_hull_meV_per_atom": 303, "magnetic_order": "antiferromagnetic"}, "notes_on_the_results": {"notes": ["Electrons, whose edge lies at the zone-boundary point k = (0.5, 0.5, 0.5): 2.90 mₑ along c, 1100 along a and 2000 along b, with a harmonic mean of 8.67. Their density-of-states mass, with all bands and valleys, is 8.55 mₑ. At the edge's own wavevector, the next band of its spin lies 0.24 eV higher. Among the states within 0.1 eV of the edge, that vertical distance falls to about 0.03 eV.", "Holes, whose edge lies at the zone-boundary point k = (1, 1, 0): 18.8 mₑ along a, 80 along c and 310 along b, with a harmonic mean of 43.5. Their density-of-states mass, with all bands and valleys, is 11.0 mₑ. At the edge's own wavevector, the next band of its spin lies 0.16 eV lower. Among the states within 0.1 eV of the edge, that vertical distance falls to about 0.07 eV.", "The gap of these bands, 0.98 eV, is well under HSE06's, 2.19, so their edges may be other states than the real ones, or have other shapes.", "The remaining notes are on the crystal's structure and ground state.", "Its volume ends 5% smaller than in the measured structure from which it began."], "on_the_method": {"known_error": "We have no test on magnets or on bands as narrow as its electrons' and holes', whose masses depend strongly on the functional, and whose real carriers often hop as small polarons."}}, "run_times": {"this_property": ["r²SCAN+rVV10 single point with band energies, 4 runs (80 atoms, 48 k-points, spin-polarised): from 86 s (bands at 25 k-points) to 8.9 min (bands at 320 k-points) on 16 vCPUs (AMD EPYC), summing to 23 min.", "BoltzTraP2, band interpolation and Boltzmann transport (80 atoms, 14 bands, 115 irreducible k-points): 4 s on 4 vCPUs (AMD EPYC).", "Together these used 6.0 vCPU-hours."]}}